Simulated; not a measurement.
{"formula": "HfTaCAs", "space_group": "P6_3mc", "property": "optical response and colour of a metal", "method": {"name": "r²SCAN", "program": "dft", "known_error": "In our tests on 21 metals, its reflectance near 633 nm missed the measured one by 4 percentage points in the median, but by 19 to 28 in copper, TiN and AuAl₂, and in an earlier test by 38 in VN."}, "notes": ["The spectrum is that of independent particles, without local fields or spin–orbit coupling. The free electrons' damping isn't calculated, but taken as 0.1 eV. The transitions between bands are smeared by 0.1 eV, and their lifetimes, which would smooth peaks and dips, are left out.", "A reflectance is a flat surface's at normal incidence, and the colour is that of its mirror reflection in daylight. They and ε are means over polarisations. The film is free-standing and has that mean ε, and the sunlight is AM1.5G. The sphere is far smaller than the wavelength, and a value for a range is a mean over photon energy. The dip is the lowest clear local minimum from 390 to 750 nm, and its place is only rough.", "The lowest plasmon is taken as the first energy at which ε₁ rises through zero with an ε₂ under 2, or under 5 if that zero is sharp. The strongest peak of energy loss can lie far higher. Over 8 eV ε₁ often grazes zero, so the plasmon can be many eV wide, and another zero could have counted. Its energy hasn't been tested against measurement."], "values": {"unscreened_plasma_energy_of_free_electrons_eV": 2.92, "least_unscreened_plasma_energy_over_polarisations_eV": 2.71, "polarisation_of_plasmon_and_onset": "across c", "lowest_plasmon_eV": 21.22, "interband_onset_eV": null, "reflectance_percent": {"450 nm": 39, "550 nm": 48, "633 nm": 54, "650 nm": 54}, "permittivity_at_633_nm": {"ε1": -0.43, "ε2": 19}, "dip_in_reflectance": {"wavelength_nm": 440, "reflectance_percent": 39}, "interband_ε2": {"0.5 eV": 56, "0.75 eV": 44, "1 eV": 37, "1.25 eV": 32, "1.5 eV": 28, "2 eV": 18, "3 eV": 13, "5 eV": 11}, "plasmonic_quality_−ε1/ε2_at_633_nm": 0.02, "colour_CIELAB": {"L*": 75, "a*": 2, "b*": 9, "C*": 9}, "sunlight_absorbed_by_an_opaque_piece_percent": 46, "daylight_through_a_10_nm_film_percent": 29, "width_of_hyperbolic_range_eV": 0.0, "absorption_of_a_small_sphere_in_water_um2_per_um3": {"400 to 700 nm": 15, "700 to 1350 nm": 4.7}, "mean_interband_ε2_from_800_to_2500_nm": 38}, "structure": {"cell": {"a": 3.365, "c": 12.13}, "sites": [["Hf", "2b", "1/3", "2/3", 0], ["Ta", "2b", "1/3", "2/3", 0.3057], ["C", "2a", 0, 0, 0.3995], ["As", "2b", "1/3", "2/3", 0.659]], "relaxed_in": "r²SCAN", "starting_structure": "a calculated one from the Open Quantum Materials Database"}, "ground_state": {"method": "r²SCAN", "program": "dft", "energy_above_hull_meV_per_atom": 0, "magnetic_order": "none"}, "notes_on_the_results": {"notes": ["The free electrons' plasma energy is 2.92 eV (3.0 across c and 2.7 along c). The plasmon is given for light polarised across c, where the crystal conducts best. That polarisation's ε₁ first rises through zero at 0.70 eV, but with an ε₂ of 47 that is too damped to count as a plasmon. The lowest zero that is sharp, or has little loss, is the plasmon at 21.22 eV.", "Up to 8 eV, the mean ε₂ of the transitions between bands has a local peak of 15 at 3.9 eV. For light polarised across c, the ε₂ of the transitions between bands is already over 1 at 0.3 eV, the lowest energy that is looked at, so no onset is given. A clear window, in which it stays under 1 just above the plasmon, is looked for only where the plasmon lies under 5 eV.", "At 633 nm, by axis, ε is −1.6 + 19i across c and 1.8 + 20i along c.", "The absorption of a small sphere of it in water has no strong, clear peak between 0.5 and 5 eV, but rises to 43 μm² per μm³ by 5 eV. The sphere's plasmon needs ε₁ near −3.5 and a small ε₂.", "From 4.16 eV to 5.07 eV, ε₁ is negative for one polarisation and positive for another, and that is the widest of several such stretches. But to count as hyperbolic it has to be larger in size than ε₂ in both, and no such range is 0.05 eV wide. Within that stretch it comes nearest at 4.68 eV, where ε is 1.2 + 11i across c and −1.0 + 12i along c.", "The remaining notes are on the crystal's structure and ground state.", "Spin–orbit coupling takes the ground state's density of states at the Fermi level from 0.16 to 0.12 per eV per atom."]}, "run_times": {"this_property": ["r²SCAN single point with independent-particle optics (8 atoms, 676 k-points, 116 bands, k·p interpolation between the k-points): 86 s on 4 vCPUs (AMD EPYC)."]}}